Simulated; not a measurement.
{"formula": "Sr5Zn2Sn5", "space_group": "C2/m", "property": "optical response and colour of a metal", "method": {"name": "r²SCAN", "program": "dft", "known_error": "In our tests on 21 metals, its reflectance near 633 nm missed the measured one by 4 percentage points in the median, but by 19 to 28 in copper, TiN and AuAl₂, and in an earlier test by 38 in VN."}, "notes": ["The spectrum is that of independent particles, without local fields or spin–orbit coupling. The free electrons' damping isn't calculated, but taken as 0.1 eV. The transitions between bands are smeared by 0.1 eV, and their lifetimes, which would smooth peaks and dips, are left out.", "A reflectance is a flat surface's at normal incidence, and the colour is that of its mirror reflection in daylight. They and ε are means over polarisations. The film is free-standing and has that mean ε, and the sunlight is AM1.5G. The sphere is far smaller than the wavelength, and a value for a range is a mean over photon energy.", "The lowest plasmon is taken as the first energy at which ε₁ rises through zero with an ε₂ under 2, or under 5 if that zero is sharp. The strongest peak of energy loss can lie far higher. Over 8 eV ε₁ often grazes zero, so the plasmon can be many eV wide, and another zero could have counted. Its energy hasn't been tested against measurement."], "values": {"unscreened_plasma_energy_of_free_electrons_eV": 2.22, "least_unscreened_plasma_energy_over_polarisations_eV": 0.54, "polarisation_of_plasmon_and_onset": "in the direction in which the crystal conducts best", "lowest_plasmon_eV": 11.32, "interband_onset_eV": null, "reflectance_percent": {"450 nm": 45, "550 nm": 48, "633 nm": 53, "650 nm": 53}, "permittivity_at_633_nm": {"ε1": -3.5, "ε2": 16}, "interband_ε2": {"0.5 eV": 33, "0.75 eV": 23, "1 eV": 29, "1.25 eV": 32, "1.5 eV": 22, "2 eV": 15, "3 eV": 8.4, "5 eV": 5.1}, "plasmonic_quality_−ε1/ε2_at_633_nm": 0.22, "colour_CIELAB": {"L*": 75, "a*": 3, "b*": 4, "C*": 5}, "sunlight_absorbed_by_an_opaque_piece_percent": 46, "daylight_through_a_10_nm_film_percent": 35, "width_of_hyperbolic_range_eV": 0.59, "absorption_of_a_small_sphere_in_water_um2_per_um3": {"400 to 700 nm": 24, "700 to 1350 nm": 6.2}, "mean_interband_ε2_from_800_to_2500_nm": 27}, "structure": {"cell": {"a": 17.185, "b": 4.553, "c": 12.935, "beta": 131.01}, "sites": [["Sr", "2a", 0, 0, 0], ["Sr", "4i", 0.1122, 0, 0.4267], ["Sr", "4i", 0.2011, 0, 0.824], ["Zn", "4i", 0.36, 0, 0.7401], ["Sn", "2d", 0, 0.5, 0.5], ["Sn", "4i", 0.2439, 0, 0.313], ["Sn", "4i", 0.4453, 0, 0.1633]], "relaxed_in": "r²SCAN", "starting_structure": "a calculated one from the Alexandria database"}, "ground_state": {"method": "r²SCAN", "program": "dft", "energy_above_hull_meV_per_atom": 107, "magnetic_order": "none"}, "notes_on_the_results": {"notes": ["The free electrons' plasma energy is 2.22 eV (3.6 along b, 1.4 at 11° from a and 0.5 at 30° from c). The plasmon is given for light polarised in the direction in which the crystal conducts best. That polarisation's ε₁ first rises through zero at 1.02 eV, but with an ε₂ of 10 that is too damped to count as a plasmon. The lowest zero that is sharp, or has little loss, is the plasmon at 11.32 eV.", "Up to 8 eV, the mean ε₂ of the transitions between bands has a local peak of 32 at 1.2 eV. For light polarised in the direction in which the crystal conducts best, the ε₂ of the transitions between bands is already over 1 at 0.3 eV, the lowest energy that is looked at, so no onset is given. A clear window, in which it stays under 1 just above the plasmon, is looked for only where the plasmon lies under 5 eV.", "At 633 nm, by axis, ε is −6.0 + 26i nearly perpendicular to the bc plane, −3.4 + 10i at 3° from c and −1.2 + 11i along b. Depending on the polarisation, the reflectance runs from 46 to 62%, a contrast of 16 points.", "The absorption of a small sphere of it in water has no strong, clear peak between 0.5 and 5 eV, but rises to 97 μm² per μm³ by 5 eV. The sphere's plasmon needs ε₁ near −3.5 and a small ε₂.", "From 0.3 eV, the lowest energy that is looked at, to 0.89 eV the crystal is hyperbolic: ε₁ is negative for one polarisation and positive for another, and in both larger in size than ε₂. The loss matters least at 0.83 eV, where ε is −15 + 11i along b and 31 + 22i at 60° from a. Its upper end is set by the negative ε₁, and just beyond it ε is −8.7 + 9.2i along b."]}, "run_times": {"this_property": ["r²SCAN single point with independent-particle optics (12 atoms, 180 k-points, 201 bands, k·p interpolation between the k-points): 60 s on 16 vCPUs (AMD EPYC)."]}}